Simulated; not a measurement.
{"formula": "K3YOs2O9", "space_group": "P-3m1", "property": "relaxed structure and formation energy", "method": {"name": "r²SCAN", "program": "dft", "known_error": "On oxides and halides in our tests, it missed measured formation enthalpies by 0.07 eV per atom and volumes by 1% on average. Its competing phases and elements may have used any of our builds. Put on one zero, their energies agreed within 0.13 meV per atom in nine of ten, but about one magnetic run in fifty ended in another state."}, "notes": ["A learned potential took the relaxation's first steps, and DFT finished it. No distortion of lower symmetry was looked for, except any that an order of spins or orbitals brings, so the crystal may be unstable against one.", "The values with spin–orbit coupling rest on a further run, with no atom moved and the spins started along c. All the others leave it out.", "The hull is built from a list of measured and predicted phases of these elements, in the same method. Most of those were relaxed by a learned potential and then loosely by DFT, which in a few left the potential's cell as it was.", "In our tests the cohesive energies of 22 transition metals missed by 0.4 eV per atom on average, and a compound carries its elements' errors in proportion.", "The states at the Fermi level are averaged over about 0.1 eV.", "A label such as K1 counts that element's sites, in the structure's order.", "The formation energy is relative to bcc K, hcp Y (ferromagnetic in r²SCAN, unlike the real metal; the moments lower that metal by about 40 meV per Y atom), hcp Os and O₂ molecules.", "Our list of phases has no other structure of this formula, so none was compared.", "Without a U, r²SCAN can turn an insulating oxide or halide with moments into a metal.", "r²SCAN can give a metal moments that are too large, or that the real one lacks, and can choose the wrong order."], "caution": "Some of these results are doubtful; see the notes after them.", "values": {"formation_energy_eV_per_atom": -1.917, "energy_above_hull_meV_per_atom": 0, "cohesive_energy_eV_per_atom": 5.15, "band_gap_eV": 0.0, "states_at_fermi_level_per_eV_per_atom": 0.27, "unenhanced_sommerfeld_coefficient_mJ_per_K2_per_mol_of_atoms": 0.63, "density_g_per_cm3": 6.2, "volume_Å3_per_atom": 13.05, "magnetic_order": "antiferromagnetic", "kind_of_order_is_decided_in_this_method": false, "net_moment_μB_per_formula_unit": 0.0, "formation_energy_with_spin_orbit_eV_per_atom": -1.922, "band_gap_with_spin_orbit_eV": 0.0, "states_at_fermi_level_with_spin_orbit_per_eV_per_atom": 0.26, "dimensions_of_bonding": 3, "is_polar": false, "nearest_neighbours_Å": {"Os–O": 1.87, "Y–O": 2.21, "K–O": 2.79}, "neighbours": {"K1": "12 O (6 at 2.79 and 6 at 2.83 Å) [KO₁₂ cuboctahedron]", "K2": "12 O (6 at 2.84, 3 at 2.87 and 3 at 2.93 Å) [KO₁₂ cuboctahedron]", "Y": "6 O at 2.21 Å [YO₆ octahedron, angles 87 to 93°]", "Os": "6 O (3 at 1.87 and 3 at 1.96 Å) [OsO₆ octahedron]", "O1": "2 Os at 1.96 Å (180° apart) and 4 K (2 at 2.83 and 2 at 2.87 Å)", "O2": "1 Os at 1.87 Å, 1 Y at 2.21 Å and 4 K (1 at 2.79, 2 at 2.84 and 1 at 2.93 Å)"}, "shortest_distances_of_other_pairs_Å": {"K–Os": 3.44, "K–Y": 3.47, "Os–Os": 3.92}, "lowest_mixture_of_other_formulas": [{"formula": "K2OsO4", "space_group": "Amm2", "share_of_atoms": 0.622, "formation_energy_eV_per_atom": -1.574, "structure_is_from": "our own calculations"}, {"formula": "Y3OsO7", "space_group": "C222_1", "share_of_atoms": 0.244, "formation_energy_eV_per_atom": -3.063, "structure_is_from": "Alexandria"}, {"formula": "KOsO4", "space_group": "I4_1/a", "share_of_atoms": 0.133, "formation_energy_eV_per_atom": -1.404, "structure_is_by_analogy": true}], "energy_above_that_mixture_meV_per_atom": -2}, "structure": {"cell": {"a": 5.669, "c": 7.033}, "sites": [["K", "1a", 0, 0, 0], ["K", "2d", "1/3", "2/3", 0.3356], ["Y", "1b", 0, 0, 0.5], ["Os", "2d", "1/3", "2/3", 0.8467], ["O", "3e", 0.5, 0, 0], ["O", "6i", 0.1789, 0.8211, 0.6918]], "relaxed_in": "r²SCAN", "before_relaxation": {"source": "a calculated one from the Alexandria database", "space_group": "P-3m1", "cell": {"a": 5.74, "c": 7.116}, "sites": [["K", "1a", 0, 0, 0], ["K", "2d", "1/3", "2/3", 0.3359], ["Y", "1b", 0, 0, 0.5], ["Os", "2d", "1/3", "2/3", 0.8467], ["O", "3e", 0.5, 0, 0], ["O", "6i", 0.1787, 0.8213, 0.6913]]}}, "notes_on_the_results": {"notes": ["Through its 6 O, Y shares corners with 6 Os. Through its 6 O, Os shares corners with 3 Y and 3 Os (Os–O–Os 180°). That count leaves out K.", "The relaxed crystal is itself among the listed phases, one from Alexandria.", "The magnetic order is undecided, since the lowest states are too close to rank with confidence."]}, "run_times": {"relaxation_and_ground_state": ["The learned potential PET-MAD, first guess at the structure, which DFT may not use (15 atoms): 11 s on 4 vCPUs (AMD EPYC).", "r²SCAN single point, 5 runs (15 atoms): from 14 s (144 k-points, light settings) to 29 s (144 k-points, spin-polarised, light settings) on 4 vCPUs (Intel Xeon), summing to 1.8 min.", "r²SCAN single point, 8 runs: from 8 s (15 atoms, 525 k-points) to 38 s (30 atoms, 72 k-points, spin-polarised, light settings) on 16 vCPUs, summing to 2.5 min.", "r²SCAN relaxation, 3 runs (spin-polarised): from 10 s (15 atoms, 243 k-points, 5 steps) to 22 s (30 atoms, 144 k-points, 4 steps) on 16 vCPUs (Intel Xeon), summing to 45 s.", "r²SCAN single point with band energies (30 atoms, 243 k-points, bands at 69 k-points, spin-polarised): 32 s on 16 vCPUs (Intel Xeon).", "r²SCAN single point with density of states (30 atoms, 50 k-points, 400-point k-mesh for the density of states, spin-polarised): 32 s on 16 vCPUs (Intel Xeon).", "r²SCAN+SOC single point with density of states (30 atoms, 50 k-points, 400-point k-mesh for the density of states): 58 s on 16 vCPUs (Intel Xeon).", "Together these used 93 vCPU-minutes."]}}